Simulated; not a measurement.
{"formula": "MgIrF6", "space_group": "P312", "property": "refractive index and optical absorption", "method": {"name": "r²SCAN by independent particles, moved to HSE06's gap, without excitons, local fields, phonons or spin–orbit coupling", "program": "dft", "known_error": "We have no test on magnets, and in our tests on 54 other crystals with direct gaps over 1.2 eV, it missed the refractive index measured below the gap by 3% on average."}, "notes": ["Spin–orbit coupling, which is left out, may change the gap and this spectrum.", "The onsets share the error of HSE06's gap. In our one test on a magnet of a 4d or 5d metal HSE06's gap was about 2 eV wider than the measured one, and in 44 magnetic insulators of 3d metals it missed by 0.7 eV on average.", "The remaining notes are on the crystal's structure and ground state.", "With spin–orbit coupling a gap in r²SCAN is usually too narrow, so it needn't be nearer the real one than the gap without.", "The magnetic orders were compared without spin–orbit coupling, which is strong on Ir, and can change which is lowest.", "r²SCAN can choose the wrong magnetic order, or give one to a crystal that really has none."], "caution": "Some of these results are doubtful; see the notes after them.", "values": {"refractive_index_at_long_wavelengths": 1.65, "electronic_permittivity": 2.72, "refractive_index_at_589_nm": 1.7, "refractive_index_at_589_nm_by_polarisation": {"across c": 1.7, "along c": 1.72}, "birefringence_at_long_wavelengths": 0.033, "birefringence_at_589_nm": 0.015, "abbe_number": null, "onset_of_direct_absorption_at_1_per_μm_eV": 2.18, "onset_above_band_gap_eV": 0.01, "onset_of_direct_absorption_at_10_per_μm_eV": 3.23, "direct_absorption_at_589_nm_per_μm": 0, "efficiency_of_an_ideal_solar_cell_0.5_μm_thick_by_direct_absorption_percent": 5.5}, "structure": {"cell": {"a": 4.845, "c": 4.651}, "sites": [["Mg", "1a", 0, 0, 0], ["Ir", "1d", "1/3", "2/3", 0.5], ["F", "6l", 0.0136, 0.3413, 0.2513]], "relaxed_in": "r²SCAN", "starting_structure": "a calculated one from the Alexandria database"}, "ground_state": {"method": "r²SCAN", "program": "dft", "energy_above_hull_meV_per_atom": 15, "magnetic_order": "antiferromagnetic"}, "notes_on_the_results": {"notes": ["Every transition is moved up by 1.61 eV, which makes the least direct gap 2.18 eV, as in HSE06. That is also its band gap, to within 0.02 eV.", "The transition across r²SCAN's least direct gap is forbidden or nearly so: its Kane energy 2|p|²/m is under 0.01 eV. No transition at that point up to 3.0 eV higher has a mean Kane energy of 1 eV.", "Some polarisation reaches 1 per μm at 2.18 eV, and each has done so by 3.19 eV. But they don't all reach it at once until 5.14 eV. By axis, it is first reached at 2.18 eV across c and 3.18 eV along c.", "Up to 9 eV, the mean ε₂, smoothed by 0.1 eV, has peaks of 0.68 at 3.3 eV and 2.6 at 5.6 eV.", "The mean index rises by 0.0010 from 656 to 486 nm, for an Abbe number of 717.0, which doesn't count, since the crystal absorbs at or near those wavelengths.", "Sunlight (AM1.5G) offers 11.2 mA/cm² above the band gap of 2.17 eV, of which a film 500 nm thick on a mirror, with no reflection at its front, absorbs 3.3. With only the radiative loss of a perfect absorber with that gap, a film's efficiency would be 5.5%. That is as uncertain as the absorption near the edge.", "The shift exceeds the gap that it corrects, so the strength of the absorption near the edge is uncertain. Where that absorption is strong, the index is uncertain too, even at long wavelengths. In a magnet one shift for all transitions is crude, and those within an ion's own shell, which colour many such crystals, are missing. If p, d or f levels of Ir form a band edge, spin–orbit coupling mixes them, which can brighten a weak or forbidden transition, though not one that parity forbids, and can shrink the spread between polarisations.", "The remaining notes are on the crystal's structure and ground state.", "The crystal lies 15 meV per atom above another structure of this formula, one built by analogy with a form of MgRhF₆, in space group R-3.", "Without a U, the gap in r²SCAN of a compound with moments on an open d shell can be several times too narrow.", "Spin–orbit coupling takes the ground state's largest spin moment from 0.51 to 0.32 μB."]}, "run_times": {"this_property": ["HSE06 single point with band energies (16 atoms, 48 k-points, bands at 3 k-points, spin-polarised): 62 s on 16 vCPUs (AMD EPYC).", "r²SCAN single point with independent-particle optics, 2 runs (16 atoms, 256 k-points, spin-polarised): 19 s (1 k-point for the optics, 31 empty bands) and 4.1 min (54 empty bands, k·p interpolation between the k-points) on 16 vCPUs (AMD EPYC).", "Together these used 87 vCPU-minutes."]}}